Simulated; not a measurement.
{"formula": "Ba6MgIn3", "space_group": "P2_1/m", "property": "orbital make-up of the electronic states", "method": {"name": "r²SCAN, with Löwdin's projections of the states", "program": "our DFT code", "known_error": "In our tests on 61 crystals, our DFT code and VASP agreed within 0.05 eV on a centre and 1 point on a share nine times in ten, but another choice of orbitals often changes a share by 10 to 60% of itself, and typically moves a centre by 0.1 eV, or by 0.3 for an early metal's d and 0.7 for a metal's p."}, "notes": ["Our DFT code projects the states on free atoms' orbitals, made orthogonal by Löwdin's method, and our own script averages over energy, so counts and shares are approximate.", "A shell's centre is the mean energy of the middle 80% of its filled states, over all its element's atoms, and its marks are the means around their 10% and 90% points. Its count includes its share of the bonds, so a formally empty shell has one too.", "Energies are from the Fermi level, and states are counted down to −17 eV. A shell may have gaps between its marks, so its centre is a mean and needn't be a level. Weight in a distant band can pull a mark far out, and the centre too.", "Densities of states are of both spins, and are converged to about 5%, except beside narrow peaks and in dips. Those at the Fermi level are averaged over about 0.1 eV, so beside a steep edge they take in its tail.", "The rest of the states lies in shells that aren't named, such as most elements' outer s, or in no orbital, as between the atoms. Most metals' empty p shells aren't projected on, so their neighbours' counts and shares take in part of that weight.", "The empty d shell of Ba is projected on for the shares, and not for the counts.", "The d shell of Ba is wide enough to take in part of the neighbours' states, so its weight at the Fermi level can be too high.", "These states are calculated without spin–orbit coupling, which would split Ba 5p and In 5p."], "values": {"filled_shells": {"Ba 5p": {"electrons_per_atom": 6.0, "centre_eV": -14.33, "lower_mark_eV": -14.8, "upper_mark_eV": -14.0}, "In 5s": {"electrons_per_atom": 1.7, "centre_eV": -4.89, "lower_mark_eV": -5.7, "upper_mark_eV": -3.7}, "In 5p": {"electrons_per_atom": 3.1, "centre_eV": -0.86, "lower_mark_eV": -3.8, "upper_mark_eV": -0.2}}, "states_at_the_fermi_level_per_eV_per_atom": 0.75, "mean_states_per_eV_per_atom_in_ranges_from_the_fermi_level": {"−1.5 to 0 eV": 0.92, "−0.3 to 0 eV": 0.95, "0 to 0.3 eV": 0.67, "0 to 1.5 eV": 0.93}, "shares_at_the_fermi_level_percent": {"Ba 5d": 51, "In 5p": 33, "In 5s": 1, "the rest": 15}, "states_at_the_fermi_level_per_eV_per_atom_of_its_element": {"Ba 5d": 0.63, "In 5s": 0.027, "In 5p": 0.83}}, "structure": {"cell": {"a": 10.925, "b": 5.953, "c": 13.564, "beta": 106.95}, "sites": [["Ba", "2e", 0.0292, 0.25, 0.4169], ["Ba", "2e", 0.2315, 0.25, 0.9995], ["Ba", "2e", 0.3698, 0.25, 0.3435], ["Ba", "2e", 0.3908, 0.25, 0.6222], ["Ba", "2e", 0.6773, 0.25, 0.1978], ["Ba", "2e", 0.8558, 0.25, 0.8195], ["Mg", "2e", 0.5322, 0.25, 0.9083], ["In", "2e", 0.1257, 0.25, 0.7279], ["In", "2e", 0.7166, 0.25, 0.523], ["In", "2e", 0.9675, 0.25, 0.1349]], "relaxed_in": "r²SCAN", "starting_structure": "a calculated one from the Alexandria database"}, "ground_state": {"method": "r²SCAN", "program": "our DFT code", "energy_above_hull_meV_per_atom": 68, "magnetic_order": "none"}, "notes_on_the_results": {"notes": ["Within 1.5 eV of the Fermi level the density of states, per eV and atom and averaged over about 0.1 eV, is highest (1.25) at +1.45 eV. Within 1.5 eV of the Fermi level it is lowest (0.49) at the lower end of that range."]}, "run_times": {"this_property": ["Our DFT code, r²SCAN single point with density of states, 2 runs (20 atoms, 72 k-points, 385-point k-mesh for the density of states): 1.8 to 3.2 min each on 16 vCPUs.", "Of these, the runs added for the analysis of the shells (methods run: r²SCAN) used 52 vCPU-minutes.", "Of these, the runs added for the analysis of the Fermi level (methods run: r²SCAN) used 28 vCPU-minutes.", "A calculation may also rest on runs that weren't added for it."]}}